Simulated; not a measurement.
{"formula": "Hg7InS6Cl5", "space_group": "P-1", "property": "relaxed structure and ground state", "method": {"name": "r²SCAN", "program": "VASP 6.6.1", "in_general": "The crystal is relaxed with density functional theory in VASP, a plane-wave PAW code, using r²SCAN, a meta-GGA functional, with spin. DFT starts from a learned potential's guess (PET-MAD or PET-OMat) where that lies near the starting structure, and from the starting structure too where the guess goes far. A few collinear magnetic orders are tried wherever a moment survives, and the relaxation keeps the starting symmetry unless such an order lowers it. All this is at 0 K, for perfectly ordered crystals, without zero-point energy, spin–orbit coupling, a Hubbard U or long-range dispersion forces. VASP gives the energies, forces and stresses, and our own optimiser moves the atoms and the cell, with the stress corrected for the finite cutoff."}, "values": {"volume_Å3_per_atom": 26.19, "density_g_per_cm3": 6.3, "formation_energy_eV_per_atom": -0.6, "cohesive_energy_eV_per_atom": 2.15, "band_gap_eV": 1.88, "least_direct_gap_eV": 1.88, "magnetic_order": "none"}, "structure": {"cell": {"a": 7.495, "b": 10.659, "c": 13.91, "alpha": 109.53, "beta": 105.73, "gamma": 93.06}, "sites": [["Hg", "1a", 0, 0, 0], ["Hg", "1h", 0.5, 0.5, 0.5], ["Hg", "2i", 0.0299, 0.3902, 0.6644], ["Hg", "2i", 0.2218, 0.3743, 0.9448], ["Hg", "2i", 0.2749, 0.1153, 0.5655], ["Hg", "2i", 0.3145, 0.7165, 0.9429], ["Hg", "2i", 0.375, 0.958, 0.2272], ["Hg", "2i", 0.3757, 0.4567, 0.2299], ["In", "2i", 0.1141, 0.8589, 0.6773], ["S", "2i", 0.0505, 0.5016, 0.8519], ["S", "2i", 0.1309, 0.2824, 0.5111], ["S", "2i", 0.1323, 0.8359, 0.0641], ["S", "2i", 0.3583, 0.6175, 0.391], ["S", "2i", 0.3678, 0.2743, 0.0709], ["S", "2i", 0.3898, 0.9299, 0.6056], ["Cl", "2i", 0.0274, 0.9279, 0.3261], ["Cl", "2i", 0.1396, 0.2056, 0.2506], ["Cl", "2i", 0.2497, 0.6432, 0.6653], ["Cl", "2i", 0.321, 0.9691, 0.8674], ["Cl", "2i", 0.4931, 0.3236, 0.8341]], "relaxed_in": "r²SCAN", "starting_structure": "a measured one from the Crystallography Open Database", "before_relaxation": {"space_group": "P-1", "cell": {"a": 7.374, "b": 10.452, "c": 13.752, "alpha": 109.41, "beta": 105.26, "gamma": 93.75}, "sites": [["Hg", "1a", 0, 0, 0], ["Hg", "1h", 0.5, 0.5, 0.5], ["Hg", "2i", 0.0148, 0.3855, 0.6596], ["Hg", "2i", 0.2109, 0.3607, 0.9411], ["Hg", "2i", 0.2867, 0.1203, 0.5649], ["Hg", "2i", 0.3077, 0.7033, 0.9374], ["Hg", "2i", 0.3717, 0.9579, 0.2282], ["Hg", "2i", 0.3756, 0.4559, 0.2281], ["In", "2i", 0.1152, 0.8596, 0.675], ["S", "2i", 0.0421, 0.4943, 0.851], ["S", "2i", 0.1317, 0.2855, 0.5098], ["S", "2i", 0.1322, 0.8337, 0.0635], ["S", "2i", 0.3645, 0.6214, 0.3912], ["S", "2i", 0.3704, 0.2683, 0.071], ["S", "2i", 0.3945, 0.9292, 0.6024], ["Cl", "2i", 0.0248, 0.9227, 0.3256], ["Cl", "2i", 0.1414, 0.2077, 0.2518], ["Cl", "2i", 0.2512, 0.6418, 0.6649], ["Cl", "2i", 0.3202, 0.9719, 0.8652], ["Cl", "2i", 0.4873, 0.3219, 0.8307]]}}, "measured": ["Measured at an unlisted temperature: a = 7.374 Å, b = 10.452 Å, c = 13.752 Å, α = 109.41°, β = 105.26° and γ = 93.75° (Liu et al., Inorganic Chemistry, 2012; COD 4328966). The relaxed volume is 4.7% larger. In the measured cell, the relaxed fractional coordinates put every atom within 0.15 Å of its measured place."], "notes_on_the_results": {"notes": ["Relaxed Hg₇InS₆Cl₅: space group P-1, 38 atoms in the primitive cell, 26.19 Å³ per atom, 6.30 g/cm³", "Neighbours: Hg1 and Hg2 have 2 S at 2.35 to 2.36 Å (180° apart). Hg3 has 3 S (1 at 2.40, 1 at 2.44 and 1 at 2.79 Å, the nearest two 159° apart) and 1 Cl at 3.08 Å [HgS₃Cl, with angles of 82 to 159°; 1 more Cl at 3.45 Å]. Hg4 has 2 S at 2.37 and 2.40 Å (167° apart) and 1 Cl at 2.84 Å [HgS₂Cl, flat, with angles of 94, 98 and 167°]. Hg5 has 2 S at 2.36 and 2.37 Å (174° apart) and 2 Cl at 3.13 and 3.21 Å [HgS₂Cl₂, all to one side, with angles of 81 to 174°; 1 more Cl at 3.51 Å]. Hg6 has 3 S (1 at 2.44, 1 at 2.51 and 1 at 2.64 Å) and 2 Cl at 3.20 and 3.23 Å [1 more Cl at 3.56 Å]. Hg7 has 2 S at 2.37 and 2.38 Å (176° apart) and 4 Cl at 3.11 to 3.31 Å. Hg8 has 3 S (1 at 2.36, 1 at 2.39 and 1 at 3.20 Å, the nearest two 173° apart) and 3 Cl (1 at 2.98, 1 at 3.21 and 1 at 3.27 Å). In has 4 Cl (1 at 2.51, 2 at 2.54 and 1 at 2.57 Å) and 2 S at 2.64 and 2.70 Å [InCl₄S₂ octahedron, angles 84 to 98°]. S1 has 4 Hg (3 at 2.37 to 2.64 and 1 at 3.20 Å). S2 and S6 have 2 Hg at 2.36 to 2.40 Å and 1 In at 2.64 to 2.70 Å. S3 and S5 have 3 Hg at 2.36 to 2.51 Å. S4 has 3 Hg (1 at 2.35, 1 at 2.36 and 1 at 2.79 Å, the nearest two 95° apart). Cl1 and Cl2 have 1 In at 2.54 to 2.57 Å and 3 Hg at 3.13 to 3.31 Å. Cl3 and Cl4 have 1 In at 2.51 to 2.54 Å and 2 Hg at 3.08 to 3.21 Å. Cl5 has 4 Hg at 2.84 to 3.23 Å. The shortest Hg–Hg distance is 3.48 Å and Hg–In 3.85 Å.", "Formation energy: −0.600 eV per atom, from solid Hg (space group R-3m), tetragonal In (space group I4/mmm), orthorhombic S₈ (space group Fddd) and Cl₂ molecules.", "Magnetism: no moments survive from a start with parallel spins.", "Band gap (r²SCAN): 1.88 eV, direct, at Γ."]}, "run_times": {"this_calculation": ["The learned potential PET-MAD, first guess at the structure, which DFT may not use (38 atoms): 15 s on 4 vCPUs (AMD EPYC).", "VASP, r²SCAN single point (38 atoms, 8 k-points, spin-polarised, light settings): 22 min on 16 vCPUs (Intel Xeon).", "The learned potential PET-OMat, finite-difference Hessian to precondition DFT's relaxation, 2 runs (38 atoms): 15 to 22 s each on 4 vCPUs.", "VASP, r²SCAN relaxation, 2 runs (38 atoms): 45 min (24 k-points, 3 steps) and 46 min (8 k-points, 6 steps) on 32 vCPUs.", "VASP, r²SCAN single point with band energies (38 atoms, 12 k-points, bands at 88 k-points): 87 min on 32 vCPUs (AMD EPYC).", "Together these used 101 vCPU-hours."]}}